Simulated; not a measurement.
{"material": "amorphous Al₆₆Na₃₄ oxide", "family": "silicate glasses and oxynitrides", "design": {"base": "Al", "second": "Na", "second_percent": 34, "third": null, "third_percent": 0, "fourth": null, "fourth_percent": 0, "nitrogen": 0}, "nominal_atomic_percent": {"Al": 30.56, "Na": 15.74, "O": 53.7}, "method": "One cell of this glass, which learned potentials quenched from the melt and DFT then relaxed. One cell's values scatter about the glass's. Springs kept the hot anions from pairing. So fast a quench leaves more disorder than a real glass has, and the composition may really crystallise or unmix. VASP then calculated the cells in r²SCAN+rVV10 at one k-point, without spin. A cell counts as relaxed if no force is over 0.15 eV/Å. A learned potential proposes how the ions follow a strain or a field, and directions in which it slides are pinned. That can leave one cell's modulus a fifth too high. The moduli are Voigt's averages, an upper bound. Neighbours are counted within 1.32 times the cation's usual distance to its three nearest anions, and their means are over the cations. The mean bond length averages each kind of bond's median. The formation energy is from the elements' crystals and molecules, whose runs had their own cutoff and k-meshes, with no correction. The electrons' responses are plain r²SCAN's. The spectrum is of independent electrons on a finer mesh, with the empty bands raised by HSE06's shift. Tauc's line is fitted where α is 30,000 to 200,000 per cm, and no gap is given where it ends well below the cells' lowest transitions. The index is at 633 nm, from ε∞ in a finite field, with that spectrum's dispersion.", "check_against_measurements": {"summary": "Against measurements on dense films and bulk glasses of oxides and oxynitrides, this method's mean error, and its root-mean-square error in a change, were: density 1% low and 5% (45 cases); Young's modulus 18% low and 21% (29 cases); index 1% high and 3% (34 cases); dielectric constant κ 3% low and 37% (76 cases); Tauc gap 13% low and 23% (31 cases, and 1 with no value). Over amorphous materials of all sorts, they were 1% high and 2% for 50 bond lengths, and 1% high and 13% for 53 coordination numbers. No formation energy or thermal conductivity was compared.", "properties": {"density": {"bar": "met", "least_change_taken_as_resolved": "12%"}, "Young's modulus": {"bar": "missed, with an error in a change of 21% (23% among films), against a bar of 11% and 64% for predicting no change", "least_change_taken_as_resolved": "26%"}, "refractive index": {"bar": "missed, with an error in a change of 4.1% among films, against a bar of 3.5% and 19% for predicting no change", "least_change_taken_as_resolved": "7%"}, "dielectric constant κ": {"bar": "missed, with an error in a change of 37% (45% among films), against a bar of 15% and 90% for predicting no change", "least_change_taken_as_resolved": "45%"}, "Tauc gap": {"bar": "missed, with an error in a change of 23%, against a bar of 9% and 39% for predicting no change", "least_change_taken_as_resolved": "26%"}, "mean bond length": {"bar": "missed, with an error in a change of 2.7% among films, against a bar of 2% and 22% for predicting no change", "least_change_taken_as_resolved": "4%"}, "mean coordination number": {"bar": "missed, with an error in a change of 13% (15% among films), against a bar of 10% and 69% for predicting no change", "least_change_taken_as_resolved": "17%"}}}, "atoms_in_the_cell": {"Al": 31, "Na": 15, "O": 54}, "density_g_per_cm3": 2.681, "youngs_modulus_gpa": 93.258, "mean_coordination": 4.457, "mean_bond_length_angstrom": 2.023, "formation_energy_ev_per_atom": -2.944, "static_dielectric_constant": 7.196, "refractive_index": 1.579, "tauc_gap_ev": 5.006, "bulk_modulus_gpa": 60.786, "shear_modulus_gpa": 37.474, "electronic_dielectric_constant": 2.454, "hse06_gap_between_levels_at_gamma_ev": 4.473, "failures": [], "structure_from_the_learned_potential": {"cubic_cell_side_angstrom": 10.85, "positions_angstrom": {"Al": [[1.133, 6.962, 7.278], [0.61, 0.143, 3.87], [0.319, 1.271, 8.96], [9.402, 4.265, 1.37], [1.274, 0.039, 0.696], [7.297, 6.068, 7.937], [5.425, 10.778, 8.845], [4.12, 1.839, 0.428], [1.689, 4.013, 8.004], [10.115, 9.169, 6.075], [4.495, 9.089, 6.873], [9.185, 6.191, 6.168], [4.916, 4.038, 6.887], [1.176, 2.911, 0.278], [3.673, 6.235, 5.513], [3.845, 6.738, 2.356], [2.465, 9.688, 8.968], [6.609, 8.302, 1.847], [8.505, 0.52, 7.708], [5.906, 1.261, 6.241], [1.065, 4.628, 5.21], [3.637, 4.815, 0.327], [3.732, 0.255, 4.411], [9.239, 5.396, 3.625], [6.013, 0.231, 2.339], [8.536, 6.667, 10.7], [4.088, 5.944, 8.37], [7.441, 8.065, 5.14], [8.451, 0.277, 4.583], [1.322, 5.327, 2.226], [4.97, 8.762, 4.284]], "Na": [[9.541, 2.927, 6.133], [9.389, 0.96, 1.641], [4.081, 9.693, 0.879], [9.82, 4.209, 9.037], [8.058, 8.754, 8.617], [1.844, 8.181, 4.191], [3.555, 3.15, 3.602], [1.402, 6.975, 10.303], [10.268, 8.162, 1.73], [10.663, 9.276, 9.381], [6.55, 5.274, 1.542], [6.533, 2.815, 3.463], [5.333, 7.766, 10.159], [6.308, 3.039, 9.408], [1.599, 1.11, 6.301]], "O": [[7.176, 0.071, 8.777], [7.799, 7.313, 6.777], [8.662, 9.392, 5.017], [4.496, 4.714, 5.352], [5.11, 1.667, 1.863], [2.308, 1.586, 0.758], [1.088, 2.915, 9.314], [4.969, 7.715, 1.482], [1.701, 4.402, 3.632], [9.564, 9.983, 7.518], [3.582, 9.565, 5.372], [8.588, 5.006, 7.368], [1.881, 4.5, 0.708], [6.525, 9.901, 1.155], [10.477, 2.974, 1.05], [2.12, 9.612, 10.697], [0.964, 5.565, 8.315], [8.294, 4.185, 2.772], [1.626, 0.266, 8.334], [4.374, 3.4, 10.566], [1.89, 6.173, 5.762], [9.995, 7.508, 10.407], [0.55, 10.39, 2.211], [2.094, 6.898, 2.125], [1.673, 8.308, 8.217], [4.286, 5.106, 1.932], [7.277, 6.886, 9.469], [5.051, 0.03, 7.126], [2.179, 0.935, 4.123], [8.451, 6.641, 4.524], [4.017, 7.227, 4.081], [10.169, 4.961, 5.094], [7.845, 7.203, 1.374], [9.996, 1.043, 4.297], [3.98, 7.155, 7.039], [4.61, 0.665, 10.13], [4.645, 10.17, 3.178], [10.805, 0.582, 10.524], [8.572, 4.874, 10.838], [9.68, 1.763, 8.133], [5.875, 2.684, 7.212], [1.186, 3.391, 6.446], [3.413, 4.366, 7.842], [5.717, 5.298, 7.93], [7.415, 0.696, 3.264], [10.389, 5.584, 2.244], [5.874, 8.671, 5.844], [4.908, 1.5, 4.831], [3.733, 6.162, 10.032], [0.57, 9.712, 5.086], [10.453, 7.438, 6.491], [4.273, 9.266, 8.71], [7.702, 0.954, 6.098], [6.559, 8.314, 3.585]]}}, "structure_relaxed_by_dft": {"cubic_cell_side_angstrom": 10.819, "positions_angstrom": {"Al": [[1.128, 6.935, 7.258], [0.611, 0.168, 3.862], [0.313, 1.256, 8.933], [9.352, 4.236, 1.369], [1.265, 0.028, 0.704], [7.276, 6.065, 7.918], [5.397, 10.754, 8.818], [4.1, 1.831, 0.417], [1.683, 3.985, 7.984], [10.1, 9.158, 6.073], [4.475, 9.059, 6.847], [9.159, 6.18, 6.156], [4.91, 4.022, 6.872], [1.165, 2.895, 0.281], [3.666, 6.213, 5.487], [3.825, 6.718, 2.349], [2.473, 9.65, 8.952], [6.607, 8.278, 1.842], [8.475, 0.53, 7.695], [5.89, 1.26, 6.23], [1.061, 4.6, 5.191], [3.618, 4.799, 0.315], [3.729, 0.268, 4.381], [9.192, 5.38, 3.618], [6.01, 0.23, 2.306], [8.509, 6.628, 10.669], [4.069, 5.939, 8.34], [7.427, 8.057, 5.134], [8.436, 0.289, 4.567], [1.305, 5.306, 2.215], [4.961, 8.744, 4.268]], "Na": [[9.529, 2.91, 6.097], [9.357, 0.952, 1.626], [4.081, 9.654, 0.865], [9.789, 4.168, 8.999], [8.065, 8.741, 8.644], [1.831, 8.178, 4.18], [3.549, 3.143, 3.573], [1.401, 6.946, 10.274], [10.252, 8.131, 1.704], [10.663, 9.242, 9.357], [6.52, 5.276, 1.578], [6.488, 2.807, 3.451], [5.325, 7.747, 10.14], [6.335, 3.122, 9.395], [1.591, 1.071, 6.28]], "O": [[7.146, 0.069, 8.754], [7.794, 7.321, 6.78], [8.658, 9.378, 5.004], [4.505, 4.698, 5.328], [5.11, 1.667, 1.839], [2.294, 1.577, 0.764], [1.084, 2.894, 9.293], [4.97, 7.681, 1.486], [1.694, 4.377, 3.613], [9.547, 9.968, 7.515], [3.574, 9.546, 5.339], [8.558, 4.993, 7.345], [1.862, 4.49, 0.694], [6.52, 9.866, 1.126], [10.435, 2.953, 1.049], [2.105, 9.563, 10.677], [0.95, 5.535, 8.288], [8.241, 4.172, 2.767], [1.627, 0.254, 8.318], [4.351, 3.386, 10.514], [1.884, 6.145, 5.743], [9.966, 7.472, 10.36], [0.534, 10.35, 2.216], [2.075, 6.881, 2.122], [1.677, 8.274, 8.199], [4.259, 5.083, 1.925], [7.245, 6.873, 9.456], [5.019, 0.033, 7.102], [2.181, 0.958, 4.089], [8.398, 6.614, 4.526], [4.004, 7.212, 4.065], [10.14, 4.955, 5.079], [7.842, 7.171, 1.382], [9.975, 1.071, 4.298], [3.966, 7.142, 7.007], [4.554, 0.622, 10.113], [4.643, 10.146, 3.153], [10.768, 0.561, 10.494], [8.522, 4.835, 10.797], [9.652, 1.773, 8.11], [5.855, 2.663, 7.227], [1.175, 3.361, 6.428], [3.4, 4.357, 7.81], [5.696, 5.295, 7.907], [7.407, 0.691, 3.239], [10.344, 5.557, 2.234], [5.861, 8.647, 5.831], [4.907, 1.506, 4.812], [3.714, 6.157, 10.004], [0.589, 9.726, 5.102], [10.431, 7.426, 6.463], [4.268, 9.226, 8.684], [7.679, 0.952, 6.08], [6.555, 8.312, 3.576]]}}, "run_times": ["melt and quench on the learned potential PET-MAD-S 1.6 (with VASP's single points, to correct its pressure), 6 runs (99 to 100 atoms): 2,953 to 6,864 s each on 4 vCPUs (AMD EPYC, Intel Xeon).", "r²SCAN+rVV10 relaxation in VASP, 6 runs (99 to 100 atoms): 349 to 703 s each on 16 vCPUs (AMD EPYC, Intel Xeon).", "r²SCAN response to a field in VASP, 4 runs (99 to 100 atoms): 494 to 1,934 s each on 16 vCPUs (AMD EPYC, Intel Xeon).", "r²SCAN+rVV10 force constants in VASP, 4 runs (99 to 100 atoms): 808 to 1,168 s each on 16 vCPUs (AMD EPYC, Intel Xeon).", "r²SCAN+rVV10 elastic constants in VASP, 6 runs (99 to 100 atoms): 1,316 to 2,178 s each on 16 vCPUs (AMD EPYC, Intel Xeon).", "HSE06 levels in VASP, 4 runs (99 to 100 atoms): 117 to 137 s each on 16 vCPUs (AMD EPYC, Intel Xeon).", "r²SCAN optical spectrum in VASP, 4 runs (99 to 100 atoms): 408 to 636 s each on 16 vCPUs (AMD EPYC, Intel Xeon)."]}